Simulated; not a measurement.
{"formula": "NaSr3SbO6", "space_group": "R-3c", "property": "lattice thermal conductivity", "of": {"temperature_K": 600}, "method": {"name": "the phonons' Boltzmann equation with three-phonon, four-phonon and isotope scattering, and wave-like tunnelling between branches, on forces from r²SCAN", "program": "The DFT code, phono3py 4.13 and FourPhonon 1.3, with our own scripts for the force constants", "known_error": "In our test of r²SCAN near 300 K on 7 crystals with such strongly damped phonons, it was typically a factor of 1.4 from the measured value, and mostly too low."}, "notes": ["The crystal is taken as perfectly ordered, and any mixing of its elements on one kind of site, as in a solid solution, would usually lower the conductivity, and greatly if their masses differ widely.", "The conductivity is a mean over directions, for the perfect lattice as it is at 0 K, whether or not that survives to this temperature.", "The force constants were fitted to the forces in 64 randomly displaced supercells, with Born charges found by perturbation theory with r²SCAN.", "The strongest bonds set the cubic forces' share, which says little of a loosely held atom.", "The carriers' medians are weighted by the heat that each mode carries, and that of the free path needn't be the product of the other two. These medians follow whichever modes still carry the heat, so more scattering can raise them.", "Branches are counted from the lowest at each wavevector.", "The phonons' mesh has 375 wavevectors, and a listed mode's share of the heat is that of all its equivalent wavevectors together. The modes nearest Γ also stand for the longer waves that the mesh misses, so their shares, and those of the lowest frequencies, depend on the mesh.", "Tunnelling between branches is in the conductivity, and is left out of the shares of the heat and of the medians.", "Wavevectors q are in the reciprocal axes of the conventional cell.", "The values leave out spin–orbit coupling.", "The remaining notes are on the crystal's structure and ground state.", "The gap in r²SCAN is typically 20 to 30% too narrow, by our tests."], "caution": "Some of these results are doubtful; see the notes after them.", "values": {"conductivity_W_per_m_K": 2.6, "conductivity_by_axis_W_per_m_K": {"a": 2.4, "b": 2.4, "c": 2.8}, "isotopically_pure_conductivity_W_per_m_K": 2.6, "conductivity_in_100_nm_grains_W_per_m_K": 2.1, "conductivity_by_axis_within_one_100_nm_grain_W_per_m_K": {"a": 2.0, "b": 2.0, "c": 2.3}, "frequency_below_which_heat_is_carried_in_100_nm_grains_cm-1": {"50%": 72, "90%": 221}, "percent_of_heat_by_the_lowest_three_branches_in_100_nm_grains": 68, "lattice_thermal_diffusivity_mm2_per_s": 0.95, "isochoric_heat_capacity_MJ_per_m3_K": 2.7, "heat_carriers": {"median_free_path_nm": 16, "median_speed_km_per_s": 3.1, "median_lifetime_ps": 4.4, "percent_of_heat_capacity_that_carries_half_the_heat": 0.71}, "frequency_below_which_heat_is_carried_cm-1": {"50%": 61, "90%": 177}, "percent_of_heat_by_frequency_cm-1": {"0 to 50": 39, "50 to 100": 38, "100 to 150": 10, "150 to 200": 4, "200 to 250": 2, "250 to 300": 1, "300 to 350": 1, "350 to 400": 1, "over 400": 5}, "percent_of_heat_by_branch": {"1": 22, "2": 25, "3": 27, "4": 2, "5": 1, "6": 1, "7 to 66": 22}, "modes_that_carry_the_most_heat": [{"branch": 3, "at": "q = (1/5, 0, 0)", "equivalent_wavevectors": 6, "frequency_cm-1": 45, "speed_km_per_s": 5.6, "lifetime_ps": 10, "percent_of_heat": 6.4}, {"branch": 3, "at": "q = (0, 0, 1/5)", "equivalent_wavevectors": 2, "frequency_cm-1": 35, "speed_km_per_s": 5.9, "lifetime_ps": 26, "percent_of_heat": 4.4}, {"branch": 1, "at": "q = (1/5, 0, 0)", "equivalent_wavevectors": 6, "frequency_cm-1": 25, "speed_km_per_s": 3.1, "lifetime_ps": 18, "percent_of_heat": 3.6}, {"branch": 3, "at": "q = (1/5, 0, 1/5)", "equivalent_wavevectors": 6, "frequency_cm-1": 55, "speed_km_per_s": 5.3, "lifetime_ps": 7.3, "percent_of_heat": 3.3}, {"branch": 2, "at": "q = (0, 1/5, 1/5)", "equivalent_wavevectors": 6, "frequency_cm-1": 34, "speed_km_per_s": 3.4, "lifetime_ps": 17, "percent_of_heat": 3.1}, {"branch": 3, "at": "q = (0, 1/5, 1/5)", "equivalent_wavevectors": 6, "frequency_cm-1": 55, "speed_km_per_s": 5.4, "lifetime_ps": 6.6, "percent_of_heat": 3.0}, {"branch": 2, "at": "q = (1/5, 0, 1/5)", "equivalent_wavevectors": 6, "frequency_cm-1": 34, "speed_km_per_s": 3.5, "lifetime_ps": 16, "percent_of_heat": 3.0}, {"branch": 2, "at": "q = (1/5, 0, 0)", "equivalent_wavevectors": 6, "frequency_cm-1": 26, "speed_km_per_s": 3.2, "lifetime_ps": 12, "percent_of_heat": 2.5}], "heat_capacity_weighted_anharmonic_linewidth_percent_of_frequency": 4.3, "cubic_forces_at_classical_thermal_displacements_percent_of_harmonic": 23, "four_phonon_percent_of_heat_carrying_phonons_scattering": 11, "tunnelling_percent_of_conductivity": 19}, "structure": {"cell": {"a": 9.777, "c": 11.587}, "sites": [["Na", "6a", 0, 0, 0.25], ["Sr", "18e", 0.3511, 0, 0.25], ["Sb", "6b", 0, 0, 0], ["O", "36f", 0.0249, 0.179, 0.4002]], "relaxed_in": "r²SCAN", "starting_structure": "a calculated one from the Materials Project"}, "ground_state": {"method": "r²SCAN", "program": "dft", "energy_above_hull_meV_per_atom": 0, "magnetic_order": "none"}, "notes_on_the_results": {"notes": ["The conductivity would be 11% higher without four-phonon scattering, and unchanged in the relaxation-time approximation.", "Our own correction for the longest sound waves, which phono3py's mesh samples poorly, gives 12% of the conductivity.", "The grains' walls are taken to scatter every phonon. The conductivity in grains includes 0.47 W/(m K) of tunnelling, which was calculated again with the walls' scattering added to the modes' widths. The values by axis within one grain include tunnelling.", "Tunnelling isn't calculated again for the mean values without four-phonon scattering and with one isotope of each element, but is held at 0.47 W/(m K).", "By the fitted force constants, the lowest optical mode at Γ is 104 cm⁻¹, moving the atoms mostly perpendicular to c, with 92% of its kinetic energy on Sr; and the lowest mode of the waves that double the cell, at q = (1/2, 0, 1/2), is 74 cm⁻¹, moving the atoms mostly perpendicular to c, with 61% of its kinetic energy on Sr, 18% on Sb and 16% on O. A mode can be low because its atoms are heavy, so these shares needn't show which atom is held most loosely.", "At 600 K its phonons are strongly damped. Heat then also shifts their frequencies, which is left out, and can change the value by a third or more.", "A separate calculation of its harmonic spectrum, by frozen waves, found no imaginary mode at its own wavevectors."]}, "run_times": {"this_property": ["Drawing of randomly displaced supercells: 3 s on 4 vCPUs (AMD EPYC).", "r²SCAN single point, 56 runs: from 9 s (110 atoms, 2 k-points) to 32 s (110 atoms, 2×2×2 k-mesh) on 16 vCPUs (AMD EPYC), summing to 14 min.", "r²SCAN single point, 12 runs (66 atoms, 4 k-points): 21 to 26 s each on 4 vCPUs (AMD EPYC), summing to 4.8 min.", "r²SCAN DFPT permittivity and Born charges with their ground state (22 atoms, 32 k-points, further k-points of its own for the field's response): 14 s on 16 vCPUs (AMD EPYC).", "phono3py and FourPhonon, phonon Boltzmann transport with three-phonon scattering and randomly sampled four-phonon processes, after a fit of force constants to given forces (22 atoms, 375 three-phonon q-points): 8.5 min on 16 vCPUs (Intel Xeon).", "Together these used 6.4 vCPU-hours."]}}